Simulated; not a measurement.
{"formula": "CsBaTa6Cl18", "space_group": "P-31c", "property": "Bader charges", "method": {"name": "r²SCAN+rVV10, with Bader's analysis of the density", "program": "our DFT code", "known_error": "In our tests on over 100 crystals, our DFT code's and VASP's mean charges of an element differed by 0.01 e in the median, and by about 0.3 e at most, in perchlorates, where our DFT code's match a calculation with all the electrons."}, "notes": ["Sites are numbered by element in the order of the structure's list, and are given only where an element's atoms differ by 0.05 e or more.", "A Bader charge is not an oxidation state: in a salt it's usually smaller, and in an alloy it also counts how the atoms share the space.", "Our own script averages the atoms' charges, and gives any maximum of the density on a bond between two like atoms of a non-metal or metalloid to those atoms.", "Electrons between the atoms, as in an electride, count as an atom's unless the density has a maximum there.", "The values leave out spin–orbit coupling.", "The remaining notes are on the crystal's structure and ground state.", "Without a U, r²SCAN+rVV10 can turn an insulating oxide or halide with moments into a metal.", "r²SCAN+rVV10 can give a metal moments that are too large, or that the real one lacks, and can choose the wrong order."], "caution": "The crystal's structure or ground state is in some doubt; see the notes after the results.", "values": {"mean_charges_e": {"Cs": 0.9, "Ba": 1.64, "Ta": 1.5, "Cl": -0.64}, "charges_of_unlike_sites_e": {"Cl1": -0.61, "Cl2": -0.73, "Cl3": -0.59}, "mean_basin_volumes_Å3": {"Cs": 38.9, "Ba": 27.8, "Ta": 13.6, "Cl": 27.9}}, "structure": {"cell": {"a": 9.348, "c": 17.317}, "sites": [["Cs", "2c", "1/3", "2/3", 0.25], ["Ba", "2d", "2/3", "1/3", 0.25], ["Ta", "12i", 0.0171, 0.1881, 0.5686], ["Cl", "12i", 0.0195, 0.2199, 0.3383], ["Cl", "12i", 0.0345, 0.4226, 0.6534], ["Cl", "12i", 0.1796, 0.4204, 0.9999]], "relaxed_in": "r²SCAN+rVV10", "starting_structure": "a calculated one from the Materials Cloud three-dimensional crystals database, as copied in the data set Massive Atomic Diversity"}, "ground_state": {"method": "r²SCAN+rVV10", "program": "our DFT code", "energy_above_hull_meV_per_atom": 0, "magnetic_order": "ferromagnetic", "kind_of_order_is_decided_in_this_method": false}, "notes_on_the_results": {"notes": ["The remaining notes are on the crystal's structure and ground state.", "The magnetic order is undecided, since the lowest states are too close to rank with confidence.", "The ground state's Fermi level lies about 0.3 eV above a gap of about 0.9 eV, with 2 electrons between them for every 52 atoms, and about 0.3 eV below a gap of about 1.0 eV, with 2 holes between them for every 52 atoms."]}, "run_times": {"this_property": ["Our DFT code, r²SCAN+rVV10 single point with Bader charges (52 atoms, 75 k-points, spin-polarised): 3.6 min on 16 vCPUs (AMD EPYC)."]}}